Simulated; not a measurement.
{"formula": "Y2OTe2", "space_group": "C2/m", "property": "effective masses", "method": {"name": "r²SCAN+rVV10 without spin–orbit coupling or phonons, as the bare bands' conductivity masses, averaged over each edge's carriers at 300 K", "program": "The DFT code and BoltzTraP2 26.3.1", "known_error": "In our tests against HSE06 with spin–orbit coupling, r²SCAN's mean masses were 8% off for the electrons of 12 semiconductors and 13% off for the holes of nine, which were mostly too light."}, "notes": ["A carrier's mass is the harmonic mean over directions.", "The distance to the next band is the least at one k-point, among the states within 0.1 eV of the edge.", "Spin–orbit coupling on its heavy atoms can change the masses markedly.", "Coordinates of k are in the reciprocal axes of the conventional cell.", "The remaining notes are on the crystal's structure and ground state.", "With spin–orbit coupling a gap in r²SCAN+rVV10 is usually too narrow, so it needn't be nearer the real one than the gap without."], "caution": "Some of these results are doubtful; see the notes after them.", "values": {"electron_mass_mₑ": 0.33, "electron_masses_by_direction_mₑ": {"along b": 0.19, "at 3° from c": 0.29, "at 3° from the normal to the bc plane": 4.4}, "electron_density_of_states_mass_mₑ": 0.67, "effective_density_of_conduction_states_at_300_K_per_cm3": 1.4e+19, "conduction_bottom_at": "zone-boundary point k = (1, 0, 0)", "distance_to_the_next_conduction_band_eV": 0.66, "hole_mass_mₑ": 1.3, "hole_masses_by_direction_mₑ": {"at 9° from the normal to the bc plane": 0.84, "along b": 1.3, "at 9° from c": 2.7}, "hole_density_of_states_mass_mₑ": 4.7, "effective_density_of_valence_states_at_300_K_per_cm3": 2.5e+20, "valence_top_at": "near k = (0, 0.17, 0)", "distance_to_the_next_valence_band_eV": 0.01}, "structure": {"cell": {"a": 13.166, "b": 3.944, "c": 11.267, "beta": 123.5}, "sites": [["Y", "4i", 0.0279, 0, 0.1724], ["Y", "4i", 0.1864, 0, 0.5724], ["O", "4i", 0.2117, 0, 0.3872], ["Te", "4i", 0.335, 0, 0.9106], ["Te", "4i", 0.4707, 0, 0.3326]], "relaxed_in": "r²SCAN+rVV10", "starting_structure": "a calculated one from the Alexandria database"}, "ground_state": {"method": "r²SCAN+rVV10", "program": "dft", "energy_above_hull_meV_per_atom": 102, "magnetic_order": "none"}, "notes_on_the_results": {"notes": ["HSE06 puts the valence top near k = (0.12, 0, −0.24), so the holes' masses may differ from these.", "The remaining notes are on the crystal's structure and ground state.", "In r²SCAN+rVV10, a gap as narrow as this crystal's is often half the real one, or less."]}, "run_times": {"this_property": ["r²SCAN+rVV10 single point with band energies, 6 runs (10 atoms, 108 k-points): from 9 s (bands at 85 k-points) to 15 s (bands at 320 k-points) on 16 vCPUs (AMD EPYC), summing to 73 s.", "r²SCAN+rVV10 single point with band energies (10 atoms, 108 k-points, bands at 1 k-point): 10 s on 4 vCPUs (AMD EPYC).", "BoltzTraP2, band interpolation and Boltzmann transport (10 atoms, 5 bands, 652 irreducible k-points): 28 s on 4 vCPUs (AMD EPYC).", "Together these used 22 vCPU-minutes."]}}